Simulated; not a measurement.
{"step": "SiHCl3* → SiHCl2* + Cl*", "face": "Rh(100)", "about": "Part of a network of reactions for the thermal atomic layer deposition of Rh on itself. The slab was cut from the crystal at rev-vdW-DF2's lattice (a = 3.811 Å), and is 7.6 Å thick, with its lowest 60% of atoms held. In rev-vdW-DF2 its surface energy is 14% above that of the lowest face that was tried, (111). In rev-vdW-DF2's tests of this slab with Cl, CO and an adatom, a finer k-mesh than the energies' moved an energy of adsorption by up to 0.01 eV (0.6%), a wider cell (where the site was the same) by 0.007 eV (0.4%), and more held layers by 0.02 eV (1.1%), where the percentages are of those energies' mean size.", "method": "Plane-wave PAW DFT in our DFT code. rev-vdW-DF2 made the structures and vibrations, from starts that learned potentials proposed, and r²SCAN+rVV10, optB88-vdW and RPBE are single points on those structures. optB88-vdW is close kin to rev-vdW-DF2, so their agreement shows little, and RPBE has no dispersion, so it binds large fragments too weakly. A star marks what is adsorbed. Each fragment is alone in its cell on a clean face, where a film that grows is crowded and rough. Energies are electronic, with no zero-point energy unless they say so. The slab is Rh80, with its lowest 48 atoms held, in a cell of 1.16 nm² by 27.5 Å, with a dipole correction. Its k-mesh is 2×2 shifted for structures and 3×3 for energies, which are extrapolated from a Gaussian smearing of 0.2 eV. Each energy had a search for lower electronic states. rev-vdW-DF2's also tested for a magnet, and the other methods have spin only where it found one. Wavenumbers are with the slab held still, so by the reduced mass the stretch of a bond to one of its atoms is too low, by up to about half where that atom is much the lighter. Reactants and products are each at their lowest found, and apart, from runs that aren't among those timed here. For a metal complex that any cycle doses, a whole silane, H2, O2, O3 and N2O, that is only among the forms in which it lands from the gas. Free molecules and solids were relaxed in rev-vdW-DF2 too, in cells and meshes of their own, and each method has one cutoff for them and the slab. Atoms count as bonded within 1.22 times the sum of their covalent radii plus 0.1 Å, and hollows of different stacking aren't told apart.", "search": "The learned potential PET-MAD began 18 scans and 40 guesses with the bonds half made, and refined the lowest, which it also tried at 24 other places. Another learned potential climbed from 32 copies of the lowest tops. DFT tried 3 of the lowest paths, and a lower one may exist. Moves between sites and conformers are taken to be faster than the step. One calculator jumped between all these structures, which is the likely cause of any warning on its trajectory's energy.", "known_errors": ["Against 15 barriers of small molecules on Ru, Rh, Ir and NiAl, derived from measurements (three are those of functionals that match molecular beams, one of them RPBE), the mean absolute error was 0.41 eV (46% of the mean size) in rev-vdW-DF2, 0.50 (55%) in r²SCAN+rVV10, 0.35 (39%) in optB88-vdW and 0.16 (18%) in RPBE. On average rev-vdW-DF2 put the 7 from the gas 0.56 eV (77%) too low, the 5 splittings on the surface 0.29 eV (31%) too low and the 3 recombinations 0.28 eV (22%) too high. In rev-vdW-DF2, 29 differences between them of over 0.2 eV (0.87 on average) were 58% off, and 86% had the right sign. So rev-vdW-DF2 missed our pass mark (0.2 eV and 25%, with differences under 50% off and 85% right in sign). RPBE met it. Trends between faces are barely tested. No measured case had a halogen, a precursor or a large ligand, or was on Mo or a silicide.", "A random 162 steps were searched again on PET-MAD alone, about three times as hard and from another seed. In rev-vdW-DF2 its top was over 0.1 eV lower (about 14% of a typical barrier) in 24, and that much higher in 11. Only 10 of the lower ones were converged saddles that lead to the products, and those were at most 0.5 eV lower.", "As a test of the program alone, VASP made r²SCAN+rVV10 single points on the same structures for 1099 steps of smaller fragments without spin. Its barriers differed from our DFT code's by a mean 0.004 eV (0.6% of their mean size), and by at most 0.03."], "outcome": "The top is a saddle that was converged on DFT's forces, with a negative curvature along its mode. DFT relaxations from its two sides gave the structures before and after it. Those could stop at 0.05 eV/Å, so either may be a shelf and no true minimum.", "top_above_the_reactants_eV": {"rev-vdW-DF2": 0.09, "r²SCAN+rVV10": 0.08, "optB88-vdW": 0.13, "RPBE": 0.23, "range": "0.15 eV, 113% of their mean size (0.05 eV without RPBE)"}, "top_above_the_free_molecule_eV": {"rev-vdW-DF2": -0.53, "r²SCAN+rVV10": -0.79, "optB88-vdW": -0.57, "RPBE": 0.81, "range": "1.60 eV, 237% of their mean size (0.26 eV without RPBE)", "signs": "differ, but only by RPBE's"}, "reaction_energy_eV": {"rev-vdW-DF2": -2.07, "r²SCAN+rVV10": -2.35, "optB88-vdW": -1.89, "RPBE": -1.64, "range": "0.71 eV, 36% of their mean size (0.46 eV without RPBE)", "signs": "agree"}, "rates": {"about": "By transition-state theory, at kT/h over the highest in free energy of the top and the two sides, with no tunnelling, diffusion or count of equivalent paths. Where two fragments meet, a constant is per site, and is to be multiplied by both coverages. The adsorbate's atoms vibrate harmonically on a rigid slab, with imaginary modes and those under 50 cm⁻¹ raised to that, which understates the entropy of what is loosely bound.", "°C": [200, 300, 400], "forward": {"rev-vdW-DF2_zero_point_change_to_the_top_eV": -0.01, "rev-vdW-DF2_prefactor_over_the_top_at_300_°C_per_s": "1.5e+12", "log10_rate_constant_per_s": {"rev-vdW-DF2": [11.3, 11.5, 11.6], "r²SCAN+rVV10": [11.4, 11.6, 11.7], "optB88-vdW": [10.9, 11.1, 11.3], "RPBE": [9.9, 10.3, 10.6], "range": [1.5, 1.3, 1.1], "range_without_RPBE": [0.5, 0.5, 0.4]}}, "backward": {"rev-vdW-DF2_zero_point_change_to_the_top_eV": 0.02, "rev-vdW-DF2_prefactor_over_the_top_at_300_°C_per_s": "6.4e+12", "log10_rate_constant_per_s": {"rev-vdW-DF2": [-10.5, -6.4, -3.6], "r²SCAN+rVV10": [-13.4, -8.8, -5.6], "optB88-vdW": [-8.9, -5.1, -2.5], "RPBE": [-7.3, -3.8, -1.4], "range": [6.1, 5.0, 4.2], "range_without_RPBE": [4.5, 3.7, 3.1]}}, "from_the_gas": {"about": "Of an ideal gas that is trapped at every collision, and then either leaves or takes this step, on 15 sites a nm².", "collisions_per_site_and_s_at_10_Pa": [6900.0, 6300.0, 5800.0], "log10_chance_per_collision": {"rev-vdW-DF2": [0.0, -0.1, -0.3], "r²SCAN+rVV10": [0.0, 0.0, 0.0], "optB88-vdW": [0.0, -0.1, -0.2], "RPBE": [-12.9, -11.2, -10.0], "range": [12.9, 11.2, 10.0], "range_without_RPBE": [0.0, 0.1, 0.3]}}}, "in_rev-vdW-DF2": {"apart": {"SiHCl3*": "Cl to 1 Rh (×3)", "Cl*": "Cl to 4 Rh", "SiHCl2*": "Cl to 2 Rh; Si to 2 Rh; Cl to 1 Rh"}, "along_the_path": {"before": {"eV_against_the_top_on_the_structures_mesh": -0.08, "parting_Cl1–Si2_Å": 2.06, "bonded": "Cl to 1 Rh (×2)"}, "top": {"eV_against_the_top_on_the_structures_mesh": 0.0, "parting_Cl1–Si2_Å": 2.09, "bonded": "Cl to 1 Rh (×3)"}, "after": {"eV_against_the_top_on_the_structures_mesh": -4.22, "parting_Cl1–Si2_Å": 3.94, "bonded": "Cl to 4 Rh (×3); Si to 4 Rh"}}, "at_the_top": {"bonds_to_the_slab_Å": {"Cl1–Rh(s)": [2.51], "Cl4–Rh(s)": [2.51], "Cl5–Rh(s)": [2.65]}, "own_bonds_Å": {"Cl1–Si2": 2.09, "Si2–H3": 1.48, "Si2–Cl4": 2.09, "Si2–Cl5": 2.08}, "bader_charge_e": -0.01, "bader_charges_e": {"Cl1": -0.68, "Si2": 2.67, "H3": -0.61, "Cl4": -0.68, "Cl5": -0.7}, "work_function_eV": {"clean": 5.37, "with_it": 4.54}, "d_band_centre_of_the_bonded_atoms_when_clean_eV": -1.69, "largest_move_of_a_slab_atom_Å": 0.1, "wavenumbers_cm-1": "117i 30 37 47 78 110 127 137 156 377 502 515 762 769 2198", "structure_Å": "Cl1 0.00 0.00 2.57; Si2 -0.51 1.97 3.02; H3 -0.51 1.97 4.50; Cl4 -2.48 2.49 2.57; Cl5 0.92 3.40 2.52; Rh(s) 0.19 -0.05 0.07; Rh(s) -2.54 2.67 0.07; Rh(s) 0.16 2.65 0.10"}}, "notes": ["SiHCl3* is taken as it lands from the gas, with no full bond from its Si to the slab. A form with one may be much lower, and may be the one in which it lands on another face.", "Past the top further bonds part, to give SiH* + 3 Cl*, so the path doesn't end at the equation's products, and any backward rate follows only from detailed balance.", "In RPBE the reactant lies above the free molecule at this structure, so that method's rates here mean little."], "doubts": ["Some of these results are doubtful; see the notes after them."], "notes_on_the_results": {"doubts": ["On PET-MAD the molecule broke as it landed in 70 of 112 tries, so it probably also has a faster way to split than this one."]}, "run_times": ["a search for a fragment's poses with the learned potential PET-MAD (85 atoms): 821 s on 16 vCPUs (AMD EPYC).", "a search for a step's saddles with the learned potential PET-MAD (85 atoms): 1,712 s on 16 vCPUs (Intel Xeon).", "rev-vdW-DF2 search for a saddle and its ends in our DFT code, with the learned potential PET-MAD choosing the steps, 2 runs (85 atoms): 2,425 to 3,274 s each on 16 vCPUs (AMD EPYC, Intel Xeon).", "rev-vdW-DF2 relaxation of a slab in our DFT code (80 atoms): 67 s on 16 vCPUs (Intel Xeon).", "rev-vdW-DF2 single point on a slab in our DFT code, with a search for lower electronic states, 3 runs (80 to 85 atoms): 27 to 740 s each on 16 vCPUs (AMD EPYC).", "r²SCAN+rVV10 single point on a slab in our DFT code, with a search for lower electronic states, 2 runs (80 to 85 atoms): 194 to 965 s each on 16 vCPUs (AMD EPYC, Intel Xeon).", "optB88-vdW single point on a slab in our DFT code, with a search for lower electronic states, 2 runs (80 to 85 atoms): 53 to 81 s each on 16 vCPUs (AMD EPYC, Intel Xeon).", "RPBE single point on a slab in our DFT code, with a search for lower electronic states, 2 runs (80 to 85 atoms): 59 to 65 s each on 16 vCPUs (AMD EPYC).", "searches for saddles and their ends with a learned potential, and not DFT (85 atoms): 24 s on one shared H100.", "rev-vdW-DF2 force constants of an adsorbate by finite differences in our DFT code (85 atoms): 766 s on 16 vCPUs (AMD EPYC)."]}